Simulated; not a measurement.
{"material": "amorphous Zr₀.₈Si₀.₂O₂ on Si", "family": "amorphous insulators on silicon, germanium and other cubic channels", "design": {"channel": "Si", "host": "Zr", "guest": "Si", "share": 0.2, "nitrogen": 0}, "what": "one periodic stack of amorphous Zr₀.₈Si₀.₂O₂ and Si(001), with two interfaces", "formula": "Zr32O96Si96", "method": "A stack is periodic, with two abrupt interfaces on Si(001), and has no native oxide, interlayer, hydrogen or fixed charge. The insulator has just enough extra anions to take the electrons of the faces' cut bonds. The insulator was melted and quenched between the faces by the learned potential PET-MAD, with every mass set to 25 u, under restraints that keep the channel whole, its back bonds free of anions, the anions apart and the film unpolarised. Then r²SCAN relaxed it for up to about eight steps at one k-point, with the channel's inner planes held, and lined up the two sides by the potentials at their atoms. The insulator's edges are medians over 6 cells of the glass alone, which PET-MAD quenched and r²SCAN relaxed. They are from PBE0 with 1/ε∞ of exact exchange, in one snapshot of PET-MAD's zero-point and 300 K vibrations. The channel's edges are HSE06's at r²SCAN's lattice, with the valence edge raised as spin–orbit coupling raises r²SCAN's. The code is our DFT code, but for the channel's lattice and spin–orbit shift and the glass's ε∞, which are VASP's.", "check_against_measurements": {"summary": "This method failed its check, against internal photoemission from one group on 12 channels and photoemission from seven groups on silicon. Between channels, a change in the insulator's conduction edge over the channel's valence edge was 0.68 eV off (root mean square), where 0.5 was allowed and predicting no change gives 0.70. A change of insulator was 0.69 eV off for electrons, against 0.64, and 0.87 for holes, against 0.92. Without silica, both were about twice as far off as predicting no change. Against internal photoemission, the conduction edges of insulators other than silica lay 0.5 eV too low on silicon, on average, and 0.5 eV too high on germanium. Barriers for holes were 0.7 eV too high on average, and Al₂O₃'s and HfO₂'s on silicon 0.9 to 2.3 eV too high. Nine of the alloy channels weren't compared, SiGe among them. The channel's gap, which the barrier for electrons subtracts, is unchecked, as are the density, the permittivity and the bonds.", "properties": {}}, "caveats": ["The potential feels no long-range field, and it sets where the ions near the interface end up, and so the interface's dipole. Melting eight pairs again in r²SCAN moved their mean barriers by up to 0.7 eV, and the standard errors leave that out.", "A stack has a gap if r²SCAN gives it over 0.3 eV at its one k-point. The others are averaged in, and the mean is unsound if they are the majority.", "By our own rule, a cell is partly crystallised if its cations' strongest Bragg peak is over half a perfect crystal's. Glassy ones have 0.15 to 0.4 of it, and some lie between.", "The hybrid's gaps of these glasses can miss those of real films by about 2 eV either way. Silica's is 9.9 eV against a measured 8.9 (Afanas'ev and Stesmans, 2000)."], "why_null": "On silicon, melts by this potential put the conduction edges of Al₂O₃, AlN and ZrO₂ 0.9 to 1.7 eV below those from internal photoemission, so such melts' barriers are left null where the cations are mostly Al or mostly Zr.", "against_photoemission": "This very pair wasn't compared. In the check's ZrO₂ on Si, the insulator's conduction edge over the channel's valence edge is 0.57 eV below the median of 3 series of measurements (whose values span 1.0 eV), and the barrier for holes is 0.30 eV above the median of 3 series of measurements (whose values span 0.6 eV). This design may miss by another amount.", "this_stack": {"electron_barrier_ev": null, "hole_barrier_ev": null, "r2scan_gap_at_one_k_point_ev": 0.933}, "mean_of_all_stacks": {"electron_barrier_ev": null, "hole_barrier_ev": null, "percent_with_a_gap": 100.0}, "partly_crystallised": false, "strongest_bragg_peak_of_the_cations": 0.218, "mean_atom_of_the_channel_faces": {"bonds_to_insulator_anions": 2.0, "bonds_to_insulator_cations": 0.0, "bonds_along_the_face": 0.0, "share_with_under_four_bonds": 0.0}, "largest_force_left_ev_angstrom": 0.048, "quench_ps": 13.8, "structure_from_learned_potential": {"lattice_angstrom": [[10.88, 0.0, 0.0], [0.0, 10.88, 0.0], [0.0, 0.0, 32.081]], "sites_fractional": [["Si", 0.0339, 0.0226, 0.4262], ["Si", 0.2354, 0.234, 0.4247], ["Si", 0.0165, 0.5202, 0.4211], ["Si", 0.225, 0.7314, 0.4206], ["Si", 0.5227, 0.0183, 0.427], ["Si", 0.7198, 0.2412, 0.4324], ["Si", 0.5071, 0.5328, 0.4212], ["Si", 0.7356, 0.7127, 0.4273], ["Si", 0.1262, 0.3735, 0.3823], ["Si", 0.3777, 0.1223, 0.3833], ["Si", 0.124, 0.8799, 0.3793], ["Si", 0.3734, 0.636, 0.378], ["Si", 0.619, 0.3773, 0.3846], ["Si", 0.8749, 0.1321, 0.3896], ["Si", 0.6332, 0.8722, 0.387], ["Si", 0.8722, 0.6213, 0.3791], ["Si", 0.9967, 0.2489, 0.3414], ["Si", 0.2536, 0.0014, 0.3388], ["Si", 0.9973, 0.752, 0.3386], ["Si", 0.2507, 0.4995, 0.3391], ["Si", 0.4989, 0.2508, 0.3403], ["Si", 0.7549, 0.002, 0.3432], ["Si", 0.506, 0.7587, 0.3395], ["Si", 0.7461, 0.4949, 0.3392], ["Si", 0.125, 0.125, 0.2967], ["Si", 0.375, 0.375, 0.2967], ["Si", 0.125, 0.625, 0.2967], ["Si", 0.375, 0.875, 0.2967], ["Si", 0.625, 0.125, 0.2967], ["Si", 0.875, 0.375, 0.2967], ["Si", 0.625, 0.625, 0.2967], ["Si", 0.875, 0.875, 0.2967], ["Si", 0.0, 0.0, 0.2543], ["Si", 0.25, 0.25, 0.2543], ["Si", 0.0, 0.5, 0.2543], ["Si", 0.25, 0.75, 0.2543], ["Si", 0.5, 0.0, 0.2543], ["Si", 0.75, 0.25, 0.2543], ["Si", 0.5, 0.5, 0.2543], ["Si", 0.75, 0.75, 0.2543], ["Si", 0.125, 0.375, 0.212], ["Si", 0.375, 0.125, 0.212], ["Si", 0.125, 0.875, 0.212], ["Si", 0.375, 0.625, 0.212], ["Si", 0.625, 0.375, 0.212], ["Si", 0.875, 0.125, 0.212], ["Si", 0.625, 0.875, 0.212], ["Si", 0.875, 0.625, 0.212], ["Si", 0.0, 0.25, 0.1696], ["Si", 0.25, 0.0, 0.1696], ["Si", 0.0, 0.75, 0.1696], ["Si", 0.25, 0.5, 0.1696], ["Si", 0.5, 0.25, 0.1696], ["Si", 0.75, 0.0, 0.1696], ["Si", 0.5, 0.75, 0.1696], ["Si", 0.75, 0.5, 0.1696], ["Si", 0.125, 0.125, 0.1272], ["Si", 0.375, 0.375, 0.1272], ["Si", 0.125, 0.625, 0.1272], ["Si", 0.375, 0.875, 0.1272], ["Si", 0.625, 0.125, 0.1272], ["Si", 0.875, 0.375, 0.1272], ["Si", 0.625, 0.625, 0.1272], ["Si", 0.875, 0.875, 0.1272], ["Si", 0.0037, 0.9995, 0.0848], ["Si", 0.2502, 0.2494, 0.0841], ["Si", 0.9991, 0.5037, 0.0834], ["Si", 0.2523, 0.7465, 0.0851], ["Si", 0.5018, 0.0033, 0.0846], ["Si", 0.7518, 0.2466, 0.0846], ["Si", 0.5053, 0.4993, 0.0841], ["Si", 0.7503, 0.7469, 0.0831], ["Si", 0.1321, 0.3833, 0.0424], ["Si", 0.3786, 0.1273, 0.0411], ["Si", 0.1286, 0.8714, 0.0433], ["Si", 0.3842, 0.6298, 0.0425], ["Si", 0.6301, 0.3707, 0.0416], ["Si", 0.883, 0.1278, 0.0423], ["Si", 0.6295, 0.8814, 0.0425], ["Si", 0.8731, 0.6225, 0.0375], ["Si", 0.9924, 0.2726, 0.0016], ["Si", 0.2751, 0.9749, 0.0024], ["Si", 0.9847, 0.7729, 0.9992], ["Si", 0.2789, 0.4897, 0.0003], ["Si", 0.4826, 0.275, 0.9988], ["Si", 0.7786, 0.9834, 0.0009], ["Si", 0.4877, 0.7769, 0.0004], ["Si", 0.7732, 0.4639, 0.996], ["Zr", 0.959, 0.3219, 0.5873], ["Zr", 0.0568, 0.477, 0.7451], ["Si", 0.1707, 0.1496, 0.9351], ["O", 0.9989, 0.6425, 0.7312], ["Zr", 0.3546, 0.3422, 0.5839], ["O", 0.2454, 0.0001, 0.5161], ["O", 0.5808, 0.154, 0.5381], ["O", 0.6632, 0.3396, 0.6936], ["O", 0.7316, 0.2979, 0.479], ["O", 0.6547, 0.5732, 0.7044], ["O", 0.5292, 0.2365, 0.9525], ["O", 0.0721, 0.6772, 0.6174], ["O", 0.4444, 0.4531, 0.7006], ["Si", 0.3484, 0.7802, 0.7471], ["Zr", 0.9298, 0.8018, 0.7119], ["Si", 0.6593, 0.4961, 0.9035], ["Zr", 0.8205, 0.5764, 0.8337], ["O", 0.4413, 0.9666, 0.583], ["O", 0.8167, 0.7005, 0.5654], ["O", 0.6836, 0.6334, 0.8854], ["Zr", 0.6457, 0.135, 0.7415], ["O", 0.3614, 0.2298, 0.772], ["Zr", 0.5817, 0.4684, 0.6521], ["O", 0.2031, 0.5711, 0.8571], ["Zr", 0.5503, 0.7735, 0.8968], ["O", 0.6508, 0.2938, 0.7786], ["O", 0.3179, 0.1919, 0.5483], ["O", 0.8148, 0.7398, 0.6618], ["Zr", 0.1658, 0.5893, 0.5673], ["O", 0.3633, 0.218, 0.6332], ["O", 0.6945, 0.5724, 0.6133], ["O", 0.9816, 0.5026, 0.5665], ["O", 0.0602, 0.2142, 0.9612], ["O", 0.6238, 0.1266, 0.4352], ["Zr", 0.6311, 0.7508, 0.6854], ["Zr", 0.8926, 0.624, 0.6204], ["Zr", 0.1747, 0.2076, 0.6569], ["O", 0.1332, 0.1315, 0.4392], ["O", 0.1691, 0.4406, 0.6955], ["O", 0.5721, 0.221, 0.8611], ["O", 0.1933, 0.4091, 0.785], ["O", 0.014, 0.9414, 0.4684], ["Zr", 0.1201, 0.6162, 0.9137], ["O", 0.9753, 0.2277, 0.6449], ["O", 0.747, 0.4224, 0.8682], ["O", 0.5318, 0.7416, 0.83], ["O", 0.7088, 0.4852, 0.9504], ["O", 0.6964, 0.5587, 0.7881], ["Zr", 0.8474, 0.3102, 0.6814], ["O", 0.2579, 0.4639, 0.5281], ["O", 0.7976, 0.0999, 0.8785], ["O", 0.9827, 0.9121, 0.8462], ["O", 0.7939, 0.7722, 0.8235], ["Si", 0.3298, 0.3532, 0.7982], ["Zr", 0.4381, 0.7831, 0.6026], ["O", 0.7326, 0.0356, 0.9558], ["O", 0.9538, 0.4878, 0.466], ["O", 0.1073, 0.1809, 0.7182], ["O", 0.4165, 0.5024, 0.4607], ["O", 0.3147, 0.8735, 0.6443], ["O", 0.1594, 0.3024, 0.5994], ["O", 0.3781, 0.8741, 0.9873], ["O", 0.2952, 0.2965, 0.4669], ["O", 0.284, 0.2383, 0.9256], ["Zr", 0.1421, 0.8638, 0.6202], ["O", 0.4787, 0.6423, 0.649], ["O", 0.0723, 0.9248, 0.564], ["O", 0.5538, 0.8759, 0.6475], ["O", 0.7126, 0.5226, 0.5306], ["O", 0.032, 0.8751, 0.6681], ["Zr", 0.6535, 0.3185, 0.5363], ["Zr", 0.4343, 0.053, 0.5279], ["O", 0.4729, 0.9778, 0.4721], ["O", 0.0413, 0.7285, 0.9555], ["O", 0.3077, 0.9212, 0.7549], ["Zr", 0.74, 0.2447, 0.8395], ["O", 0.2576, 0.7872, 0.4657], ["O", 0.9479, 0.6803, 0.8729], ["O", 0.5156, 0.4615, 0.8967], ["O", 0.2898, 0.0837, 0.6911], ["O", 0.9537, 0.28, 0.849], ["O", 0.0015, 0.2026, 0.5435], ["Si", 0.8884, 0.8133, 0.8625], ["O", 0.1669, 0.0606, 0.6196], ["O", 0.881, 0.8784, 0.9905], ["O", 0.0406, 0.4609, 0.9031], ["O", 0.9745, 0.4989, 0.8091], ["O", 0.9709, 0.9406, 0.7489], ["O", 0.231, 0.5479, 0.9569], ["O", 0.8921, 0.4581, 0.6468], ["Zr", 0.3738, 0.6225, 0.8372], ["O", 0.2666, 0.7477, 0.5728], ["O", 0.2836, 0.7024, 0.7097], ["Zr", 0.5924, 0.4548, 0.7505], ["O", 0.5915, 0.9536, 0.8937], ["O", 0.5595, 0.7064, 0.5619], ["Zr", 0.9565, 0.116, 0.7495], ["O", 0.5372, 0.0883, 0.6967], ["Si", 0.682, 0.6274, 0.5655], ["O", 0.7411, 0.8178, 0.7327], ["Zr", 0.2494, 0.0936, 0.7521], ["O", 0.2868, 0.511, 0.6134], ["Si", 0.356, 0.4092, 0.4936], ["Zr", 0.1476, 0.1088, 0.558], ["O", 0.779, 0.3073, 0.5814], ["Zr", 0.9939, 0.0941, 0.8471], ["O", 0.1138, 0.1071, 0.8912], ["Zr", 0.1323, 0.8569, 0.506], ["O", 0.436, 0.462, 0.7932], ["O", 0.5016, 0.7752, 0.7395], ["O", 0.8063, 0.8671, 0.9007], ["O", 0.8066, 0.135, 0.7099], ["O", 0.3041, 0.3317, 0.8479], ["Zr", 0.4448, 0.2872, 0.8993], ["O", 0.0609, 0.6843, 0.522], ["O", 0.8388, 0.1356, 0.7976], ["O", 0.2134, 0.0276, 0.96], ["O", 0.5316, 0.3796, 0.6014], ["O", 0.3786, 0.7184, 0.8903], ["O", 0.4655, 0.3708, 0.5252], ["Zr", 0.424, 0.0365, 0.6504], ["Si", 0.7289, 0.9956, 0.9073], ["Zr", 0.6378, 0.8248, 0.7864], ["O", 0.9277, 0.3498, 0.7344], ["O", 0.6156, 0.0016, 0.7829], ["O", 0.8853, 0.3682, 0.986], ["Zr", 0.8934, 0.6013, 0.5102], ["O", 0.3845, 0.3872, 0.99], ["O", 0.1043, 0.1129, 0.7956], ["O", 0.5546, 0.7335, 0.9579], ["O", 0.6183, 0.6218, 0.4376], ["O", 0.8131, 0.7199, 0.4709], ["Zr", 0.3071, 0.5511, 0.6765], ["O", 0.311, 0.7064, 0.789], ["O", 0.1231, 0.6233, 0.4299], ["Zr", 0.0956, 0.4011, 0.8486]]}, "structure_after_r2scan": {"lattice_angstrom": [[10.88, 0.0, 0.0], [0.0, 10.88, 0.0], [0.0, 0.0, 32.081]], "sites_fractional": [["Si", 0.0322, 0.0212, 0.4252], ["Si", 0.234, 0.2303, 0.4234], ["Si", 0.0153, 0.5167, 0.4195], ["Si", 0.2218, 0.7285, 0.4204], ["Si", 0.5199, 0.0153, 0.4253], ["Si", 0.7174, 0.2357, 0.43], ["Si", 0.506, 0.5304, 0.4209], ["Si", 0.7342, 0.7099, 0.4256], ["Si", 0.1264, 0.371, 0.3817], ["Si", 0.3761, 0.12, 0.3826], ["Si", 0.1229, 0.8782, 0.3796], ["Si", 0.372, 0.6345, 0.3785], ["Si", 0.6169, 0.3751, 0.3844], ["Si", 0.8737, 0.13, 0.3892], ["Si", 0.6326, 0.8707, 0.3866], ["Si", 0.8712, 0.6192, 0.3784], ["Si", 0.9962, 0.2475, 0.3408], ["Si", 0.2517, 0.9993, 0.3384], ["Si", 0.9967, 0.751, 0.3384], ["Si", 0.2501, 0.4988, 0.3389], ["Si", 0.4976, 0.2494, 0.3398], ["Si", 0.7538, 0.0008, 0.3425], ["Si", 0.5048, 0.7567, 0.3393], ["Si", 0.7443, 0.4932, 0.3388], ["Si", 0.125, 0.125, 0.2967], ["Si", 0.375, 0.375, 0.2967], ["Si", 0.125, 0.625, 0.2967], ["Si", 0.375, 0.875, 0.2967], ["Si", 0.625, 0.125, 0.2967], ["Si", 0.875, 0.375, 0.2967], ["Si", 0.625, 0.625, 0.2967], ["Si", 0.875, 0.875, 0.2967], ["Si", 0.0, 0.0, 0.2543], ["Si", 0.25, 0.25, 0.2543], ["Si", 0.0, 0.5, 0.2543], ["Si", 0.25, 0.75, 0.2543], ["Si", 0.5, 0.0, 0.2543], ["Si", 0.75, 0.25, 0.2543], ["Si", 0.5, 0.5, 0.2543], ["Si", 0.75, 0.75, 0.2543], ["Si", 0.125, 0.375, 0.212], ["Si", 0.375, 0.125, 0.212], ["Si", 0.125, 0.875, 0.212], ["Si", 0.375, 0.625, 0.212], ["Si", 0.625, 0.375, 0.212], ["Si", 0.875, 0.125, 0.212], ["Si", 0.625, 0.875, 0.212], ["Si", 0.875, 0.625, 0.212], ["Si", 0.0, 0.25, 0.1696], ["Si", 0.25, 0.0, 0.1696], ["Si", 0.0, 0.75, 0.1696], ["Si", 0.25, 0.5, 0.1696], ["Si", 0.5, 0.25, 0.1696], ["Si", 0.75, 0.0, 0.1696], ["Si", 0.5, 0.75, 0.1696], ["Si", 0.75, 0.5, 0.1696], ["Si", 0.125, 0.125, 0.1272], ["Si", 0.375, 0.375, 0.1272], ["Si", 0.125, 0.625, 0.1272], ["Si", 0.375, 0.875, 0.1272], ["Si", 0.625, 0.125, 0.1272], ["Si", 0.875, 0.375, 0.1272], ["Si", 0.625, 0.625, 0.1272], ["Si", 0.875, 0.875, 0.1272], ["Si", 0.0032, 0.9991, 0.0846], ["Si", 0.2498, 0.2487, 0.0842], ["Si", 0.9976, 0.5039, 0.0836], ["Si", 0.2513, 0.7474, 0.0849], ["Si", 0.5, 0.0039, 0.0842], ["Si", 0.7512, 0.2467, 0.0849], ["Si", 0.5032, 0.5008, 0.0841], ["Si", 0.7495, 0.7466, 0.0833], ["Si", 0.1289, 0.3812, 0.0431], ["Si", 0.3742, 0.1256, 0.0398], ["Si", 0.1259, 0.87, 0.0424], ["Si", 0.3806, 0.6295, 0.0415], ["Si", 0.6274, 0.3702, 0.0422], ["Si", 0.8798, 0.126, 0.0423], ["Si", 0.6272, 0.8799, 0.0425], ["Si", 0.8694, 0.6205, 0.0372], ["Si", 0.9887, 0.2716, 0.0027], ["Si", 0.2702, 0.9728, 0.0008], ["Si", 0.9808, 0.77, 0.9994], ["Si", 0.2747, 0.4855, 0.0011], ["Si", 0.4806, 0.2751, 0.9995], ["Si", 0.777, 0.9798, 0.0013], ["Si", 0.4849, 0.7773, 0.0004], ["Si", 0.7691, 0.4604, 0.9963], ["Zr", 0.952, 0.3041, 0.5866], ["Zr", 0.0555, 0.4576, 0.7451], ["Si", 0.1671, 0.1498, 0.9356], ["O", 0.9957, 0.6175, 0.7263], ["Zr", 0.3489, 0.3277, 0.5828], ["O", 0.2401, 0.9858, 0.5172], ["O", 0.5733, 0.1421, 0.5364], ["O", 0.6617, 0.3195, 0.6944], ["O", 0.7319, 0.2913, 0.4773], ["O", 0.6498, 0.5536, 0.704], ["O", 0.531, 0.2385, 0.9529], ["O", 0.0623, 0.6617, 0.6179], ["O", 0.4422, 0.43, 0.6994], ["Si", 0.3428, 0.7543, 0.7483], ["Zr", 0.9223, 0.7776, 0.7105], ["Si", 0.6548, 0.4889, 0.9031], ["Zr", 0.8198, 0.5631, 0.8337], ["O", 0.4347, 0.95, 0.5828], ["O", 0.8095, 0.6849, 0.565], ["O", 0.6815, 0.625, 0.8849], ["Zr", 0.6381, 0.1195, 0.7392], ["O", 0.354, 0.206, 0.7742], ["Zr", 0.5813, 0.4464, 0.6518], ["O", 0.2012, 0.5553, 0.8595], ["Zr", 0.553, 0.7704, 0.8971], ["O", 0.6482, 0.2763, 0.778], ["O", 0.3145, 0.1779, 0.5474], ["O", 0.8066, 0.72, 0.6604], ["Zr", 0.157, 0.5756, 0.5665], ["O", 0.3557, 0.2029, 0.6323], ["O", 0.6859, 0.5545, 0.6116], ["O", 0.977, 0.4863, 0.5671], ["O", 0.0584, 0.2126, 0.9625], ["O", 0.619, 0.1239, 0.436], ["Zr", 0.6238, 0.7302, 0.6844], ["Zr", 0.8849, 0.6033, 0.6188], ["Zr", 0.1703, 0.1955, 0.6581], ["O", 0.1322, 0.1287, 0.4393], ["O", 0.1676, 0.4073, 0.6946], ["O", 0.5697, 0.2133, 0.8616], ["O", 0.1895, 0.3877, 0.7854], ["O", 0.0099, 0.9391, 0.4677], ["Zr", 0.109, 0.6039, 0.9148], ["O", 0.9707, 0.2114, 0.6442], ["O", 0.742, 0.4123, 0.8683], ["O", 0.5305, 0.7297, 0.83], ["O", 0.701, 0.4781, 0.9503], ["O", 0.6936, 0.5432, 0.7883], ["Zr", 0.8469, 0.2899, 0.6827], ["O", 0.2549, 0.456, 0.5276], ["O", 0.7921, 0.0907, 0.8789], ["O", 0.9761, 0.904, 0.8539], ["O", 0.7929, 0.7604, 0.8227], ["Si", 0.3263, 0.3338, 0.7987], ["Zr", 0.4308, 0.7668, 0.6028], ["O", 0.7274, 0.0304, 0.9559], ["O", 0.951, 0.4812, 0.4644], ["O", 0.0951, 0.1461, 0.7177], ["O", 0.4182, 0.5004, 0.4616], ["O", 0.3074, 0.857, 0.6456], ["O", 0.1534, 0.2817, 0.5983], ["O", 0.3762, 0.8745, 0.9858], ["O", 0.2948, 0.2933, 0.4656], ["O", 0.285, 0.2343, 0.9283], ["Zr", 0.1345, 0.8488, 0.6208], ["O", 0.4722, 0.6209, 0.6486], ["O", 0.0694, 0.9116, 0.565], ["O", 0.5448, 0.8561, 0.6477], ["O", 0.7054, 0.5107, 0.5288], ["O", 0.0228, 0.8621, 0.6687], ["Zr", 0.6491, 0.3044, 0.5329], ["Zr", 0.4287, 0.0369, 0.5267], ["O", 0.4678, 0.9712, 0.4703], ["O", 0.0348, 0.7226, 0.9551], ["O", 0.2981, 0.896, 0.7534], ["Zr", 0.7351, 0.2341, 0.8385], ["O", 0.2524, 0.7801, 0.4668], ["O", 0.9379, 0.6692, 0.8743], ["O", 0.5097, 0.4577, 0.8941], ["O", 0.2908, 0.0771, 0.6926], ["O", 0.9422, 0.2718, 0.8454], ["O", 0.9954, 0.1825, 0.5441], ["Si", 0.8771, 0.8019, 0.8642], ["O", 0.1657, 0.0444, 0.6214], ["O", 0.8801, 0.8775, 0.9884], ["O", 0.0292, 0.4472, 0.9022], ["O", 0.9759, 0.49, 0.8087], ["O", 0.9578, 0.9072, 0.752], ["O", 0.2199, 0.5369, 0.9572], ["O", 0.8777, 0.4382, 0.6466], ["Zr", 0.3747, 0.6046, 0.8411], ["O", 0.2594, 0.7313, 0.5754], ["O", 0.2776, 0.672, 0.7119], ["Zr", 0.5895, 0.4384, 0.7508], ["O", 0.5782, 0.9549, 0.8945], ["O", 0.5522, 0.6937, 0.5615], ["Zr", 0.9484, 0.0823, 0.7507], ["O", 0.5357, 0.0734, 0.6932], ["Si", 0.6744, 0.6133, 0.5643], ["O", 0.734, 0.7947, 0.7315], ["Zr", 0.2425, 0.07, 0.7525], ["O", 0.276, 0.4916, 0.6131], ["Si", 0.3547, 0.4043, 0.4927], ["Zr", 0.1449, 0.0952, 0.5596], ["O", 0.7734, 0.2925, 0.5785], ["Zr", 0.986, 0.0853, 0.8484], ["O", 0.1106, 0.1271, 0.8894], ["Zr", 0.1226, 0.8477, 0.5045], ["O", 0.4328, 0.4406, 0.7922], ["O", 0.4953, 0.7523, 0.7398], ["O", 0.7821, 0.8543, 0.8995], ["O", 0.8031, 0.1142, 0.7103], ["O", 0.3014, 0.3195, 0.8487], ["Zr", 0.4431, 0.28, 0.9005], ["O", 0.0531, 0.6736, 0.5225], ["O", 0.8339, 0.1138, 0.7988], ["O", 0.2059, 0.0212, 0.9575], ["O", 0.5231, 0.3605, 0.6025], ["O", 0.3816, 0.7092, 0.8908], ["O", 0.4612, 0.3613, 0.5251], ["Zr", 0.4151, 0.0208, 0.6492], ["Si", 0.7175, 0.991, 0.9078], ["Zr", 0.6334, 0.807, 0.7855], ["O", 0.9266, 0.3329, 0.7352], ["O", 0.6095, 0.9836, 0.7796], ["O", 0.8821, 0.3657, 0.9853], ["Zr", 0.8855, 0.5911, 0.5077], ["O", 0.3836, 0.3875, 0.9892], ["O", 0.0953, 0.0882, 0.7961], ["O", 0.5537, 0.734, 0.9576], ["O", 0.6173, 0.6197, 0.4372], ["O", 0.8115, 0.7143, 0.4702], ["Zr", 0.3038, 0.5261, 0.6758], ["O", 0.3105, 0.6843, 0.7914], ["O", 0.1192, 0.6209, 0.4304], ["Zr", 0.0927, 0.3856, 0.8497]]}, "definitions": "The barrier for holes is the channel's valence edge less the insulator's, and that for electrons is the insulator's conduction edge less the channel's. By our own rule, the glass's valence edge passes over one filled level for every 20 anions, which in oxides usually puts it 0.2 to 0.7 eV under the highest, and with nitrogen can put it further. Its conduction edge passes over up to as many empty levels that are spread over fewer than ten atoms.", "run_times": ["r²SCAN and HSE06 on the channel's crystal in our DFT code (8 atoms): 26 s on 16 vCPUs (Intel Xeon).", "melt, quench and vibrations of the glass with PET-MAD, 6 runs (105 atoms): 1,976 to 2,163 s each on 4 vCPUs (AMD EPYC).", "r²SCAN relaxation of the glass in our DFT code, 6 runs (105 atoms): 172 to 545 s each on 16 vCPUs (AMD EPYC, Intel Xeon).", "levels of the glass in our DFT code, once with HSE06 and twice with dielectric-dependent PBE0, 6 runs (105 atoms): 219 to 463 s each on 16 vCPUs (AMD EPYC, Intel Xeon).", "melt and quench of the insulator on the channel with PET-MAD, 10 runs (224 atoms): 562 to 1,239 s each on 16 vCPUs (AMD EPYC, Intel Xeon).", "r²SCAN relaxation of the stack in our DFT code, 10 runs (224 atoms): 140 to 403 s each on 16 vCPUs (AMD EPYC, Intel Xeon)."]}